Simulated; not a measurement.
{"formula": "Ta7Mo", "space_group": "R-3m", "property": "orbital make-up of the electronic states", "method": {"name": "r²SCAN, with Löwdin's projections of the states", "program": "our DFT code", "known_error": "In our tests on 61 crystals, our DFT code and VASP agreed within 0.05 eV on a centre and 1 point on a share nine times in ten, but another choice of orbitals often changes a share by 10 to 60% of itself, and typically moves a centre by 0.1 eV, or by 0.3 for an early metal's d and 0.7 for a metal's p."}, "notes": ["Our DFT code projects the states on free atoms' orbitals, made orthogonal by Löwdin's method, and our own script averages over energy, so counts and shares are approximate.", "A shell's centre is the mean energy of the middle 80% of its filled states, over all its element's atoms, and its marks are the means around their 10% and 90% points. Its count includes its share of the bonds, so a formally empty shell has one too.", "Energies are from the Fermi level, and states are counted down to −17 eV. A shell may have gaps between its marks, so its centre is a mean and needn't be a level. Weight in a distant band can pull a mark far out, and the centre too.", "Densities of states are of both spins, and are converged to about 5%, except beside narrow peaks and in dips. Those at the Fermi level are averaged over about 0.1 eV, so beside a steep edge they take in its tail.", "The rest of the states lies in shells that aren't named, such as most elements' outer s, or in no orbital, as between the atoms. Most metals' empty p shells aren't projected on, so their neighbours' counts and shares take in part of that weight.", "These states are calculated without spin–orbit coupling, which would split Ta 5d."], "caution": "The crystal's structure or ground state is in some doubt; see the notes after the results.", "values": {"filled_shells": {"Ta 5d": {"electrons_per_atom": 4.0, "centre_eV": -1.81, "lower_mark_eV": -3.9, "upper_mark_eV": -0.4}, "Mo 4d": {"electrons_per_atom": 5.3, "centre_eV": -1.9, "lower_mark_eV": -3.8, "upper_mark_eV": -0.5}}, "states_at_the_fermi_level_per_eV_per_atom": 1.06, "mean_states_per_eV_per_atom_in_ranges_from_the_fermi_level": {"−1.5 to 0 eV": 1.37, "−0.3 to 0 eV": 1.23, "0 to 0.3 eV": 0.95, "0 to 1.5 eV": 0.55}, "shares_at_the_fermi_level_percent": {"Ta 5d": 76, "Mo 4d": 8, "the rest": 16}, "states_at_the_fermi_level_per_eV_per_atom_of_its_element": {"Ta 5d": 0.92, "Mo 4d": 0.68}}, "structure": {"cell": {"a": 4.636, "c": 22.812}, "sites": [["Ta", "3a", 0, 0, 0], ["Ta", "6c", 0, 0, 0.1275], ["Ta", "6c", 0, 0, 0.253], ["Ta", "6c", 0, 0, 0.3778], ["Mo", "3b", 0, 0, 0.5]], "relaxed_in": "r²SCAN", "starting_structure": "a calculated one from the Alexandria database"}, "ground_state": {"method": "r²SCAN", "program": "our DFT code", "energy_above_hull_meV_per_atom": 23, "magnetic_order": "none"}, "notes_on_the_results": {"notes": ["Within 1.5 eV of the Fermi level the density of states, per eV and atom and averaged over about 0.1 eV, is highest (1.71) at the lower end of that range. Within 1.5 eV of the Fermi level it is lowest (0.30) at +1.20 eV.", "The remaining notes are on the crystal's structure and ground state.", "Another structure of this formula, one from Alexandria in space group Cmmm, lies 5 meV per atom below the crystal."]}, "run_times": {"this_property": ["Our DFT code, r²SCAN single point with density of states (8 atoms, 9×9×9 k-mesh, 17×17×17 k-mesh for the density of states): 51 s on 16 vCPUs (Intel Xeon)."]}}